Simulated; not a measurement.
{"formula": "LiUNpSe4", "space_group": "Imma", "property": "Mössbauer parameters", "of": {"nucleus": "237Np"}, "method": {"name": "r²SCAN+rVV10", "program": "dft", "known_error": "In our tests its isomer shifts missed 6 measured ones by 6 mm/s on average, of a range of 92."}, "notes": ["The parameters are for atoms at rest. They are calculated with harder PAW data than usual. Velocities are for the γ ray of 59.54 keV. The coupling is eQVzz, for the ground level's tabulated quadrupole moment Q of +3886 mb (Stone, IAEA, INDC(NDS)-0833, 2021).", "The isomer shift is against NpAl₂, from the density at the nucleus by a straight line that is fitted to the measured shifts of 6 sites. So few sites, of which only one is in a metal, make the known error itself unsure. The one of Np(VI) was missed by 16 mm/s when it was left out of the fit. We haven't compared this nucleus's calculated couplings with measured ones.", "Spin–orbit coupling is left out, which can move the gradients at and beside U and Np. In our tests it moved some heavy elements' by next to nothing, and Bi's in Bi₂Se₃ by over half.", "The gradients are those of the magnetic state, whose order, uneven filling of the orbitals or slight distortion can give a site a gradient or an asymmetry that the structure's symmetry forbids.", "The remaining notes are on the crystal's structure and ground state.", "A partly filled 5f shell has several states in r²SCAN, and a calculation can end in one that is up to 0.1 eV per atom above the lowest, with another gap and another ranking of the magnetic orders.", "The ground state's moments on uranium and neptunium are the spins alone, without the orbital moments that spin–orbit coupling brings. The real moments on uranium and neptunium, and their order, may be quite different, or they may vanish.", "r²SCAN puts the filled 5f levels of uranium and neptunium too high and the empty ones too low, which can close a gap, and then makes its magnetic order unreliable.", "r²SCAN+rVV10 can give a metal moments that are too large, or that the real one lacks, and can choose the wrong order."], "values": {"sites": {"Np": {"isomer_shift_mm_per_s": 17, "quadrupole_coupling_mm_per_s": null}}}, "structure": {"cell": {"a": 8.342, "b": 8.339, "c": 11.743}, "sites": [["Li", "4e", 0, 0.25, 0.6217], ["U", "4c", 0.25, 0.25, 0.25], ["Np", "4a", 0, 0, 0], ["Se", "8h", 0, 0.0149, 0.2479], ["Se", "8i", 0.2427, 0.25, 0.0091]], "relaxed_in": "r²SCAN+rVV10", "starting_structure": "a calculated one from the Alexandria database"}, "ground_state": {"method": "r²SCAN+rVV10", "program": "dft", "energy_above_hull_meV_per_atom": 38, "magnetic_order": "ferromagnetic"}, "notes_on_the_results": {"notes": ["At Np the calculation gives a quadrupole coupling eQVzz of −18.50 mm/s, from Vzz = −9.45 at 53° to its shortest bond (to Se) and η = 0.51, with Vzz in 10²¹ V/m².", "No quadrupole coupling is given as a value, since the f shell may be partly filled, and this calculation can't be relied on for which of its orbitals are filled.", "No hyperfine field is given, since at Np it usually comes mostly from the 5f electrons' orbital moment, which needs spin–orbit coupling.", "The remaining notes are on the crystal's structure and ground state.", "Spin–orbit coupling takes the ground state's density of states at the Fermi level from 0.18 to 0.24 per eV per atom."]}, "run_times": {"this_property": ["r²SCAN+rVV10 single point with electric field gradients, 2 runs (14 atoms, spin-polarised, 800 eV cutoff): 9.8 min (6×6×6 k-mesh) and 26 min (8×8×8 k-mesh) on 16 vCPUs (Intel Xeon)."]}}